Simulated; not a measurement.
{"material": "amorphous Ge₃₆In₅Se₅₉", "nominal_atomic_percent": {"Ge": 36.0, "In": 5.0, "Se": 59.0}, "how_its_cells_were_made": "A learned potential (a NEP) cooled 6 melts of about 100 atoms (starting temperature 1200 K) at 0.7 K/ps, under 0.3 GPa, and another, PET-MAD, annealed them. VASP, in r²SCAN+rVV10 without spin, then relaxed each glass's atoms and volume at 0 K. The melts were cooled under a load, which was chosen to bring six trial glasses near their measured densities. So fast a quench leaves more disorder than a real glass has, and the composition may really crystallise or unmix.", "cells": 6, "density": {"method": "The volume that VASP's r²SCAN+rVV10 gave after the learned potential's quench.", "known_error": "It was about 4% under the measured density in 32 chalcogenide glasses and films.", "g_per_cm3": 4.63}, "thermal_conductivity": {"method": "Calculated by the harmonic theory of Allen and Feldman, in r²SCAN+rVV10 without spin, by our plane-wave PAW DFT code. That relaxed each cell's atoms again at its volume, to 0.003 eV/Å, and found its force constants by perturbation theory, at 300 eV and Γ. They were interpolated to 4×4×4 wavevectors, with the long-ranged forces of the Born charges. A mode's diffusivity sums its couplings to the others by the heat flux, and we gave that sum's delta function a Gaussian's standard deviation of 0.41 to 0.42 meV, which is four spacings of the lower half of the modes. The modes have Bose–Einstein statistics, and the structure is frozen at every temperature. Anharmonicity, the long free paths of sound waves, any electrons' heat and a film's interfaces are left out.", "known_error": "It usually reads low, and it failed its check on changes. For about 35 chalcogenide glasses and films at room temperature, it gave a median of about 0.75 of the measured value, and 0.6 to 1.15 for eight in ten. Most bulk selenides read about 0.7, as did Ge₂Sb₂Te₅, the best-measured film, while one laboratory's films and two Te-rich glasses mostly read high. It followed the changes among bulk Ge–Ga–Se glasses, but among like tellurides it did worse than assuming none. Other temperatures are unchecked, and many such glasses soften or crystallise below 600 K.", "numerical_tests": "In tests on about ten chalcogenide cells, another k-point moved the value at 300 K by up to 4%, and the recommended 500 eV by about 1% at most. Leaving out the Born charges' forces lowered it by 2 to 6%. VASP's force constants, with our own sum, gave 7% more in one cell. Twice the atoms moved GeSe₂'s by −1 ± 3%.", "at_300_k_w_per_m_k": 0.179, "its_standard_error_over_the_cells": 0.004, "by_cell_at_300_k_w_per_m_k": {"1": 0.181, "2": 0.178, "3": 0.168, "4": 0.169, "5": 0.182, "6": 0.193}, "thermal_diffusivity_at_300_k_mm2_per_s": 0.128, "by_temperature_w_per_m_k": {"100 K": 0.158, "150 K": 0.169, "200 K": 0.174, "250 K": 0.177, "300 K": 0.179, "400 K": 0.18, "500 K": 0.181, "600 K": 0.181}}, "minimum_thermal_conductivity": {"method": "Cahill and Pohl's formula, for comparison, with the speeds of sound from Voigt's averages of VASP's r²SCAN+rVV10 elastic constants. For those a learned potential proposed how the ions follow a strain.", "known_error": "It reads high. For about 35 chalcogenides, the value at 300 K was a median 1.3 times the measured one, and 1.1 to 2.1 for eight in ten. Such cells' Young's moduli average about 14% under the measured ones, so the speeds are probably a little low.", "longitudinal_and_transverse_speeds_km_per_s": [2.58, 1.42], "at_300_k_w_per_m_k": 0.32, "at_high_temperature_w_per_m_k": 0.33}, "thermodynamics": {"method": "Our harmonic sums over the same r²SCAN+rVV10 modes of our DFT code, at constant volume.", "known_error": "They weren't checked against measurements. They leave out anharmonicity, expansion, the glass transition and the configurational entropy.", "heat_capacity_j_per_g_k": {"100 K": 0.22, "150 K": 0.263, "200 K": 0.284, "250 K": 0.295, "300 K": 0.302, "400 K": 0.308, "500 K": 0.312, "600 K": 0.314}, "vibrational_entropy_at_300_k_j_per_k_and_mole_of_atoms": 40.1, "zero_point_energy_mev_per_atom": 27.0}, "vibrations": {"method": "Our sums over the same harmonic r²SCAN+rVV10 modes and Allen–Feldman diffusivities of our DFT code, with the cells pooled. A participation ratio is 1 where all atoms share a mode's energy equally.", "known_error": "They weren't checked against measurements. In four cells of various glasses, VASP's wavenumbers agreed within about 5 cm⁻¹ (root mean square). So small a cell describes the lowest band poorly, and overstates a localised mode's participation ratio.", "columns": ["per cent of the modes", "their mean diffusivity in mm²/s", "per cent of the conductivity at 300 K", "their mean participation ratio at Γ", "per cent of the infrared intensity at Γ, by the Born charges of every cell"], "by_wavenumber_per_cm": {"0 to 20": [1.5, 0.628, 7.6, 0.29, 0.1], "20 to 40": [7.0, 0.342, 19.6, 0.46, 1.1], "40 to 60": [10.2, 0.241, 20.1, 0.48, 2.4], "60 to 80": [11.0, 0.186, 16.6, 0.47, 3.3], "80 to 100": [10.6, 0.145, 12.5, 0.45, 4.6], "100 to 120": [7.9, 0.108, 6.8, 0.41, 4.1], "120 to 140": [5.7, 0.073, 3.3, 0.32, 4.5], "140 to 160": [4.5, 0.054, 1.9, 0.21, 7.6], "160 to 180": [5.3, 0.049, 2.0, 0.17, 9.0], "180 to 200": [7.1, 0.044, 2.4, 0.21, 11.3], "200 to 220": [6.8, 0.038, 1.9, 0.18, 9.4], "220 to 240": [4.1, 0.025, 0.8, 0.12, 9.2], "240 to 260": [4.9, 0.044, 1.6, 0.15, 12.4], "260 to 280": [4.7, 0.039, 1.3, 0.15, 7.7], "280 to 300": [5.3, 0.028, 1.0, 0.12, 7.7], "300 to 320": [3.4, 0.021, 0.5, 0.09, 4.9], "320 to 340": [0.3, 0.005, 0.0, 0.05, 0.5]}}, "dielectric_response": {"method": "Perturbation theory in r²SCAN+rVV10 by our DFT code, on one shifted k-point, with the ions' part from the harmonic modes at Γ. One soft mode can dominate that part in a cell, so these are medians over every cell.", "known_error": "These weren't checked against measurements, and defect levels in a quenched cell's gap can inflate them. In 99 chalcogenide cells the electronic constant was a median 6% above that of a method in VASP, and the static one 9%. In cell 3, the program warned that the k-points may be too few for this response.", "electronic_dielectric_constant": 8.24, "static_dielectric_constant": 15.5, "mean_born_charges_e": {"Ge": 2.26, "In": 3.01, "Se": -1.64}}, "run_times": ["r²SCAN+rVV10 relaxation, perturbation theory with a field and Allen–Feldman sums in our DFT code, 6 runs (99 to 101 atoms): 847 to 1,031 s each on 16 vCPUs (AMD EPYC)."]}